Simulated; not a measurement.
{"material": "IrSn₂ on O-terminated diamond(001)", "family": "contacts to diamond", "design": {"semiconductor": "diamond", "face": "(001)", "contact": "IrSn2", "termination": "O"}, "name": "IrSn₂ on O-terminated diamond(001)", "semiconductor": "diamond", "semiconductor_face": "(001)", "contact": "IrSn2", "contact_structure": "relaxed from COD 9009019", "contact_space_group": "Fm-3m", "spin": "none, so any magnetic order is left out", "terminating_element": "O", "segregated_element": null, "method": "Periodic cells of alternating semiconductor and contact, each with two interfaces and its own orientation of the contact, which takes the strain. The learned potential PET-MAD chose each cell's endings and arrangement. Our DFT code then relaxed all but the semiconductor's middle in r²SCAN (PAW, 480 eV). A barrier joins r²SCAN's Fermi level to the bulk's HSE06 band edges through the electrostatic potential in that middle, with spin–orbit coupling in the valence edge. It and the interface energy are means of the cell's two interfaces. The interface energy is against the bulk semiconductor and the strained contact, whose strain energy is the learned potential's, at the chemical potentials given, which are in the middle of any range that is left free, and against the pure element for any added atoms. That with no reservoir has each cell at the potentials that favour it least, of those that the two crystals allow. A relaxation has settled once its forces are under 0.12 eV/Å and the next step promises under 0.03 eV, or once they are under 0.35 eV/Å and two steps have gained under 0.03 eV.", "check_against_measurements": {"summary": "This method failed its comparison with measurements on such contacts. Against published hole barriers of 38 contacts on bare or terminated diamond, it was 0.62 eV off (root mean square), and 0.31 eV too high on average. The difference between two contacts or terminations was 0.66 eV off, which ties with the 0.67 eV of predicting none. Compounds and interface energies are unchecked. That comparison came before terminated faces were made to keep their order, and a rerun of most of those cases was no better. The calculated gap is 5.30 eV, against a measured 5.47 (as quoted by Baumann and Nemanich, Journal of Applied Physics 83, 2072, 1998). So these values are this method's, and aren't known to be a real contact's.", "properties": {}}, "notes": ["with one cell, the barrier is that of the arrangement found, and another search could give a different one", "the interface energy includes the added atoms' binding, against their own gas or crystal, so it can be negative", "every interface is clean and at 0 K; the search lets the outer 3 to 4 Å of each crystal mix, which for a reactive metal can take up most or all of the contact, as that may be only 11 Å thick", "the search is short and can miss the lowest arrangement, and the barriers have no image lowering or band bending", "the k-mesh is shifted to leave out the zone's centre, so states at a band's very edge aren't sampled; a negative barrier means that the Fermi level lies in the band, and its size is rough", "VASP supplied the band edges' small steps from the k-mesh to the true extrema, and the spin–orbit shift", "each face has one terminating atom for each of its outer atoms, and the search favoured arrangements that keep that layer on it under the contact"], "electron_barrier_eV": 2.65, "hole_barrier_eV": 2.65, "hse06_band_gap_eV": 5.3, "interface_energy_J_per_m2": -0.89, "interface_energy_with_no_reservoir_J_per_m2": -0.85, "values_are": "means over the cells", "cells_without_a_result": 0, "barrier_standard_error_eV": 0.52, "barrier_standard_error_is": "from the 0.52 eV by which such a contact's cells usually scatter", "chemical_potentials_against_the_elements_eV": {"C": 0.0, "Ir": -0.57, "Sn": -0.29}, "cells": [{"contact_face": "(110)", "contact_strains_percent": [2.7, -3.1], "area_angstrom2": 57.1, "formula": "C180Ir11O18Sn23", "electron_barrier_eV": 2.65, "hole_barrier_eV": 2.65, "interface_energy_J_per_m2": -0.89, "rough_electron_barriers_at_the_semiconductors_upper_and_lower_faces_from_the_field_in_its_middle_eV": [2.86, 2.44], "k_mesh": [4, 4, 1], "largest_force_eV_per_angstrom": 0.26, "relaxation_settled": true, "thickest_mixed_layer_angstrom": 0.0, "contact_atoms": 34, "contact_atoms_over_3.6_angstrom_from_the_semiconductors": 31, "structure_from_the_learned_potential": {"lattice_angstrom": [[-7.553, 0.0, 0.0], [-2.518, -7.553, 0.0], [-3.282, -0.833, 34.591]], "species": ["Sn", "Sn", "Sn", "Sn", "Ir", "Ir", "Sn", "Sn", "Ir", "Sn", "O", "O", "O", "O", "O", "O", "O", "O", "O", "C", "C", "C", "C", "C", "C", "C", "C", "C", "C", "C", "C", "C", "C", "C", "C", "C", "C", "C", "C", "C", "C", "C", "C", "C", "C", "C", "C", "C", "C", "C", "C", "C", "C", "C", "C", "C", "C", "C", "C", "C", "C", "C", "C", "C", "C", "C", "C", "C", "C", "C", "C", "C", "C", "C", "C", "C", "C", "C", "C", "C", "C", "C", "C", "C", "C", "C", "C", "C", "C", "C", "C", "C", "C", "C", "C", "C", "C", "C", "C", "C", "C", "C", "C", "C", "C", "C", "C", "C", "C", "C", "C", "C", "C", "C", "C", "C", "C", "C", "C", "C", "C", "C", "C", "C", "C", "C", "C", "C", "C", "C", "C", "C", "C", "C", "C", "C", "C", "C", "C", "C", "C", "C", "C", "C", "C", "C", "C", "C", "C", "C", "C", "C", "C", "C", "C", "C", "C", "C", "C", "C", "C", "C", "C", "C", "C", "C", "C", "C", "C", "C", "C", "C", "C", "C", "C", "C", "C", "C", "C", "C", "C", "C", "C", "C", "C", "C", "C", "C", "C", "C", "C", "C", "C", "C", "C", "C", "C", "C", "C", "O", "O", "O", "O", "O", "O", "O", "O", "O", "Sn", "Sn", "Sn", "Ir", "Sn", "Ir", "Ir", "Ir", "Sn", "Sn", "Sn", "Sn", "Sn", "Sn", "Sn", "Sn", "Ir", "Ir", "Sn", "Sn", "Sn", "Sn", "Ir", "Ir"], "cartesian_positions_angstrom": [[-2.121, -3.02, -12.502], [-7.113, -6.726, -12.455], [-4.592, -4.98, -12.295], [-7.285, -0.924, -12.222], [-4.644, -1.939, -12.326], [-9.573, -5.757, -12.34], [-3.075, -0.734, -10.459], [-6.102, -3.205, -10.502], [-0.99, -2.282, -10.268], [-8.952, -4.956, -9.908], [-7.561, -5.065, -8.397], [-2.632, -5.035, -8.324], [-5.108, -5.02, -8.303], [-1.222, -2.553, -7.939], [-8.813, -7.534, -7.93], [-3.776, -7.496, -7.909], [-6.296, -7.504, -7.917], [-6.264, -2.557, -7.884], [-3.773, -2.559, -7.894], [-5.053, -5.025, -7.108], [-7.983, -5.046, -7.112], [-5.026, -7.532, -7.092], [-2.513, -7.538, -7.093], [-7.547, -2.533, -7.078], [-7.578, -7.546, -7.086], [-5.027, -2.527, -7.066], [-2.541, -2.536, -7.079], [-2.121, -5.039, -7.081], [-5.03, -3.783, -6.232], [-5.041, -6.281, -6.254], [-5.03, -1.26, -6.228], [-2.509, -1.253, -6.239], [-7.554, -1.255, -6.237], [-7.598, -3.784, -6.237], [-7.597, -6.297, -6.236], [-2.475, -3.782, -6.222], [-2.475, -6.297, -6.222], [-6.31, -3.794, -5.356], [-3.773, -6.273, -5.355], [-6.305, -6.277, -5.36], [-3.764, -3.796, -5.346], [-6.293, -1.259, -5.344], [-3.77, -1.26, -5.342], [-1.258, -1.25, -5.337], [-1.255, -3.748, -5.31], [-8.808, -6.325, -5.306], [-6.302, -7.552, -4.46], [-6.295, -5.039, -4.46], [-3.769, -7.542, -4.459], [-6.303, -2.521, -4.46], [-3.778, -5.031, -4.454], [-3.769, -2.525, -4.454], [-8.81, -5.036, -4.441], [-6.293, -0.004, -4.435], [-1.257, -2.508, -4.446], [-2.518, -5.036, -3.561], [-2.518, -2.518, -3.561], [-7.553, -5.036, -3.561], [-7.553, -2.518, -3.561], [-7.553, 0.0, -3.561], [-5.036, -5.036, -3.561], [-5.036, -2.518, -3.561], [-5.036, 0.0, -3.561], [-2.518, 0.0, -3.561], [-2.518, -3.777, -2.67], [-2.518, -1.259, -2.67], [-7.553, -3.777, -2.67], [-7.553, -1.259, -2.67], [-2.518, -6.294, -2.67], [-5.036, -3.777, -2.67], [-5.036, -1.259, -2.67], [-7.553, -6.294, -2.67], [-5.036, -6.294, -2.67], [-8.812, -6.294, -1.78], [-1.259, -3.777, -1.78], [-6.294, -6.294, -1.78], [-6.294, -3.777, -1.78], [-6.294, -1.259, -1.78], [-3.777, -6.294, -1.78], [-3.777, -3.777, -1.78], [-3.777, -1.259, -1.78], [-1.259, -1.259, -1.78], [-8.812, -5.036, -0.89], [-1.259, -2.518, -0.89], [-6.294, -5.036, -0.89], [-6.294, -2.518, -0.89], [-6.294, 0.0, -0.89], [-3.777, -5.036, -0.89], [-3.777, -2.518, -0.89], [-3.777, 0.0, -0.89], [-1.259, 0.0, -0.89], [-7.553, -7.553, 0.0], [-7.553, -5.036, 0.0], [-5.036, -7.553, 0.0], [-5.036, -5.036, 0.0], [-5.036, -2.518, 0.0], [-2.518, -7.553, 0.0], [-2.518, -5.036, 0.0], [-2.518, -2.518, 0.0], [-7.553, -2.518, 0.0], [-7.553, -6.294, 0.89], [-7.553, -3.777, 0.89], [-5.036, -6.294, 0.89], [-5.036, -3.777, 0.89], [-5.036, -1.259, 0.89], [-2.518, -6.294, 0.89], [-2.518, -3.777, 0.89], [-2.518, -1.259, 0.89], [-7.553, -1.259, 0.89], [-3.777, -1.259, 1.78], [-6.294, -6.294, 1.78], [-1.259, -1.259, 1.78], [-3.777, -6.294, 1.78], [-3.777, -3.777, 1.78], [-6.294, -1.259, 1.78], [-8.812, -6.294, 1.78], [-8.812, -3.777, 1.78], [-6.294, -3.777, 1.78], [-6.294, -7.553, 2.67], [-6.294, -5.036, 2.67], [-3.777, -7.553, 2.67], [-3.777, -5.036, 2.67], [-3.777, -2.518, 2.67], [-8.812, -7.553, 2.67], [-8.812, -5.036, 2.67], [-1.259, -2.518, 2.67], [-6.294, -2.518, 2.67], [-2.518, -2.518, 3.561], [-2.518, 0.0, 3.561], [-7.553, -2.518, 3.561], [-2.518, -7.553, 3.561], [-2.518, -5.036, 3.561], [-5.036, -2.518, 3.561], [-7.553, -7.553, 3.561], [-7.553, -5.036, 3.561], [-5.036, -5.036, 3.561], [-2.521, -6.294, 4.448], [-2.518, -3.773, 4.449], [-5.033, -6.297, 4.45], [-7.553, -6.291, 4.449], [-2.522, -1.26, 4.449], [-7.555, -1.263, 4.446], [-7.552, -3.777, 4.446], [-5.039, -1.262, 4.449], [-5.036, -3.776, 4.45], [-1.257, -3.776, 5.333], [-3.778, -6.291, 5.336], [-8.813, -6.292, 5.335], [-1.262, -1.257, 5.33], [-3.78, -3.771, 5.339], [-6.296, -1.26, 5.333], [-6.294, -6.289, 5.339], [-6.293, -3.779, 5.338], [-3.78, -1.26, 5.342], [-3.779, -5.029, 6.221], [-6.291, -0.002, 6.219], [-8.815, -5.029, 6.222], [-3.782, -7.555, 6.216], [-1.264, -2.518, 6.22], [-6.296, -2.521, 6.223], [-3.781, -2.511, 6.238], [-6.296, -7.551, 6.225], [-6.293, -5.037, 6.24], [-2.52, -5.023, 7.097], [-2.52, -7.55, 7.093], [-7.556, -2.523, 7.1], [-2.517, -2.503, 7.12], [-7.557, -7.551, 7.119], [-5.035, -7.549, 7.117], [-5.027, -5.036, 7.123], [-5.044, -2.511, 7.124], [-7.563, -5.042, 7.121], [-2.521, -6.267, 7.963], [-7.548, -1.283, 7.969], [-2.52, -3.765, 7.997], [-7.561, -3.778, 8.006], [-5.038, -3.776, 8.007], [-2.502, -1.236, 8.015], [-7.577, -6.311, 8.02], [-5.021, -6.308, 8.016], [-5.048, -1.236, 8.02], [-3.734, -6.289, 8.888], [-1.214, -1.254, 8.892], [-8.865, -6.293, 8.896], [-6.338, -1.256, 8.901], [-3.773, -1.251, 8.901], [-3.776, -3.773, 8.893], [-6.296, -6.294, 8.902], [-1.266, -3.774, 8.901], [-6.3, -3.768, 8.901], [-3.762, -5.043, 9.746], [-8.842, -5.045, 9.744], [-1.262, -2.501, 9.75], [-6.292, -5.042, 9.75], [-6.296, -2.504, 9.756], [-3.778, -2.501, 9.742], [-6.297, -7.55, 9.747], [-3.361, -7.543, 9.759], [-9.237, -7.549, 9.779], [-5.029, -2.486, 10.567], [-7.561, -5.072, 10.568], [-5.032, -5.074, 10.564], [-2.532, -2.471, 10.565], [-2.518, -5.05, 10.586], [-7.561, -2.49, 10.592], [-3.786, -0.004, 10.945], [-1.302, -0.0, 11.027], [-8.789, -7.535, 11.062], [-7.578, -0.151, 12.641], [-7.705, -5.517, 13.22], [-5.255, -3.775, 13.292], [-7.751, -2.802, 13.303], [-2.605, -1.678, 13.392], [-5.269, -6.535, 13.391], [-9.113, -6.624, 15.237], [-4.003, -2.762, 15.432], [-1.488, -3.802, 15.457], [-6.58, -1.821, 15.463], [-6.568, -7.523, 15.495], [-4.039, -5.6, 15.484], [-5.281, -3.756, 17.692], [-2.771, -7.556, 17.646], [-7.872, -5.617, 17.67], [-2.804, -1.828, 17.736], [-7.833, -2.829, 17.698], [-5.319, -6.562, 17.686], [-1.515, -3.788, 20.014], [-6.53, -7.543, 19.961], [-4.072, -5.596, 19.92], [-6.615, -1.826, 19.948], [-4.055, -2.781, 19.978], [-9.089, -6.588, 19.911]]}, "structure_relaxed_in_r2scan": {"lattice_angstrom": [[-7.553, 0.0, 0.0], [-2.518, -7.553, 0.0], [-3.033, -0.728, 35.085]], "species": ["Sn", "Sn", "Sn", "Sn", "Ir", "Ir", "Sn", "Sn", "Ir", "Sn", "O", "O", "O", "O", "O", "O", "O", "O", "O", "C", "C", "C", "C", "C", "C", "C", "C", "C", "C", "C", "C", "C", "C", "C", "C", "C", "C", "C", "C", "C", "C", "C", "C", "C", "C", "C", "C", "C", "C", "C", "C", "C", "C", "C", "C", "C", "C", "C", "C", "C", "C", "C", "C", "C", "C", "C", "C", "C", "C", "C", "C", "C", "C", "C", "C", "C", "C", "C", "C", "C", "C", "C", "C", "C", "C", "C", "C", "C", "C", "C", "C", "C", "C", "C", "C", "C", "C", "C", "C", "C", "C", "C", "C", "C", "C", "C", "C", "C", "C", "C", "C", "C", "C", "C", "C", "C", "C", "C", "C", "C", "C", "C", "C", "C", "C", "C", "C", "C", "C", "C", "C", "C", "C", "C", "C", "C", "C", "C", "C", "C", "C", "C", "C", "C", "C", "C", "C", "C", "C", "C", "C", "C", "C", "C", "C", "C", "C", "C", "C", "C", "C", "C", "C", "C", "C", "C", "C", "C", "C", "C", "C", "C", "C", "C", "C", "C", "C", "C", "C", "C", "C", "C", "C", "C", "C", "C", "C", "C", "C", "C", "C", "C", "C", "C", "C", "C", "C", "C", "C", "O", "O", "O", "O", "O", "O", "O", "O", "O", "Sn", "Sn", "Sn", "Ir", "Sn", "Ir", "Ir", "Ir", "Sn", "Sn", "Sn", "Sn", "Sn", "Sn", "Sn", "Sn", "Ir", "Ir", "Sn", "Sn", "Sn", "Sn", "Ir", "Ir"], "cartesian_positions_angstrom": [[-2.149, -3.065, -12.601], [-7.138, -6.764, -12.517], [-4.617, -5.031, -12.377], [-7.267, -0.984, -12.383], [-4.645, -1.974, -12.503], [-9.627, -5.832, -12.434], [-3.096, -0.82, -10.592], [-6.071, -3.195, -10.635], [-0.968, -2.313, -10.387], [-8.911, -4.926, -10.006], [-7.546, -5.062, -8.397], [-2.59, -5.03, -8.36], [-5.069, -5.036, -8.301], [-1.24, -2.537, -7.934], [-8.812, -7.528, -7.923], [-3.772, -7.507, -7.892], [-6.302, -7.504, -7.914], [-6.28, -2.565, -7.891], [-3.772, -2.56, -7.903], [-5.045, -5.034, -7.111], [-7.966, -5.045, -7.136], [-5.032, -7.535, -7.094], [-2.507, -7.538, -7.091], [-7.548, -2.532, -7.089], [-7.569, -7.541, -7.091], [-5.03, -2.53, -7.083], [-2.53, -2.53, -7.093], [-2.123, -5.033, -7.116], [-5.032, -3.781, -6.235], [-5.035, -6.288, -6.239], [-5.038, -1.261, -6.236], [-2.514, -1.258, -6.244], [-7.551, -1.26, -6.242], [-7.592, -3.786, -6.242], [-7.6, -6.291, -6.236], [-2.476, -3.778, -6.232], [-2.477, -6.288, -6.232], [-6.307, -3.795, -5.353], [-3.763, -6.279, -5.354], [-6.309, -6.282, -5.358], [-3.762, -3.789, -5.35], [-6.297, -1.264, -5.338], [-3.775, -1.257, -5.345], [-1.258, -1.257, -5.342], [-1.256, -3.746, -5.309], [-8.812, -6.323, -5.305], [-6.298, -7.55, -4.457], [-6.298, -5.039, -4.456], [-3.774, -7.547, -4.457], [-6.298, -2.526, -4.455], [-3.774, -5.034, -4.455], [-3.771, -2.52, -4.455], [-8.812, -5.035, -4.44], [-6.295, -0.01, -4.435], [-1.257, -2.51, -4.437], [-2.518, -5.036, -3.561], [-2.518, -2.518, -3.561], [-7.553, -5.036, -3.561], [-7.553, -2.518, -3.561], [-7.553, 0.0, -3.561], [-5.036, -5.036, -3.561], [-5.036, -2.518, -3.561], [-5.036, 0.0, -3.561], [-2.518, 0.0, -3.561], [-2.518, -3.777, -2.67], [-2.518, -1.259, -2.67], [-7.553, -3.777, -2.67], [-7.553, -1.259, -2.67], [-2.518, -6.294, -2.67], [-5.036, -3.777, -2.67], [-5.036, -1.259, -2.67], [-7.553, -6.294, -2.67], [-5.036, -6.294, -2.67], [-8.812, -6.294, -1.78], [-1.259, -3.777, -1.78], [-6.294, -6.294, -1.78], [-6.294, -3.777, -1.78], [-6.294, -1.259, -1.78], [-3.777, -6.294, -1.78], [-3.777, -3.777, -1.78], [-3.777, -1.259, -1.78], [-1.259, -1.259, -1.78], [-8.812, -5.036, -0.89], [-1.259, -2.518, -0.89], [-6.294, -5.036, -0.89], [-6.294, -2.518, -0.89], [-6.294, 0.0, -0.89], [-3.777, -5.036, -0.89], [-3.777, -2.518, -0.89], [-3.777, 0.0, -0.89], [-1.259, 0.0, -0.89], [-7.553, -7.553, 0.0], [-7.553, -5.036, 0.0], [-5.036, -7.553, 0.0], [-5.036, -5.036, 0.0], [-5.036, -2.518, 0.0], [-2.518, -7.553, 0.0], [-2.518, -5.036, 0.0], [-2.518, -2.518, 0.0], [-7.553, -2.518, 0.0], [-7.553, -6.294, 0.89], [-7.553, -3.777, 0.89], [-5.036, -6.294, 0.89], [-5.036, -3.777, 0.89], [-5.036, -1.259, 0.89], [-2.518, -6.294, 0.89], [-2.518, -3.777, 0.89], [-2.518, -1.259, 0.89], [-7.553, -1.259, 0.89], [-3.777, -1.259, 1.78], [-6.294, -6.294, 1.78], [-1.259, -1.259, 1.78], [-3.777, -6.294, 1.78], [-3.777, -3.777, 1.78], [-6.294, -1.259, 1.78], [-8.812, -6.294, 1.78], [-8.812, -3.777, 1.78], [-6.294, -3.777, 1.78], [-6.294, -7.553, 2.67], [-6.294, -5.036, 2.67], [-3.777, -7.553, 2.67], [-3.777, -5.036, 2.67], [-3.777, -2.518, 2.67], [-8.812, -7.553, 2.67], [-8.812, -5.036, 2.67], [-1.259, -2.518, 2.67], [-6.294, -2.518, 2.67], [-2.518, -2.518, 3.561], [-2.518, 0.0, 3.561], [-7.553, -2.518, 3.561], [-2.518, -7.553, 3.561], [-2.518, -5.036, 3.561], [-5.036, -2.518, 3.561], [-7.553, -7.553, 3.561], [-7.553, -5.036, 3.561], [-5.036, -5.036, 3.561], [-2.517, -6.295, 4.449], [-2.519, -3.776, 4.451], [-5.034, -6.294, 4.452], [-7.551, -6.295, 4.45], [-2.521, -1.26, 4.452], [-7.55, -1.261, 4.449], [-7.551, -3.777, 4.449], [-5.037, -1.258, 4.45], [-5.035, -3.778, 4.45], [-1.259, -3.78, 5.335], [-3.777, -6.292, 5.342], [-8.811, -6.293, 5.338], [-1.26, -1.26, 5.336], [-3.78, -3.774, 5.343], [-6.293, -1.26, 5.342], [-6.294, -6.295, 5.344], [-6.292, -3.781, 5.342], [-3.781, -1.259, 5.345], [-3.777, -5.03, 6.225], [-6.293, 0.001, 6.223], [-8.81, -5.033, 6.222], [-3.773, -7.555, 6.222], [-1.26, -2.523, 6.218], [-6.294, -2.526, 6.224], [-3.777, -2.513, 6.236], [-6.295, -7.553, 6.232], [-6.293, -5.043, 6.238], [-2.517, -5.025, 7.097], [-2.516, -7.555, 7.101], [-7.554, -2.529, 7.099], [-2.513, -2.513, 7.124], [-7.559, -7.559, 7.127], [-5.03, -7.553, 7.121], [-5.03, -5.042, 7.128], [-5.042, -2.512, 7.126], [-7.56, -5.045, 7.129], [-2.518, -6.268, 7.97], [-7.556, -1.288, 7.968], [-2.518, -3.776, 8.007], [-7.555, -3.782, 8.009], [-5.037, -3.777, 8.01], [-2.506, -1.245, 8.02], [-7.57, -6.315, 8.025], [-5.023, -6.31, 8.022], [-5.053, -1.249, 8.027], [-3.738, -6.301, 8.894], [-1.218, -1.257, 8.887], [-8.856, -6.302, 8.905], [-6.342, -1.257, 8.903], [-3.78, -1.26, 8.905], [-3.779, -3.783, 8.905], [-6.297, -6.299, 8.906], [-1.262, -3.778, 8.905], [-6.295, -3.785, 8.908], [-3.763, -5.055, 9.759], [-8.83, -5.051, 9.762], [-1.258, -2.504, 9.754], [-6.298, -5.054, 9.766], [-6.302, -2.509, 9.756], [-3.779, -2.512, 9.757], [-6.308, -7.556, 9.776], [-3.379, -7.559, 9.765], [-9.227, -7.554, 9.795], [-5.042, -2.471, 10.566], [-7.562, -5.092, 10.576], [-5.034, -5.078, 10.564], [-2.521, -2.477, 10.567], [-2.524, -5.069, 10.598], [-7.559, -2.494, 10.586], [-3.834, -0.005, 10.964], [-1.336, -0.02, 11.0], [-8.81, -7.543, 11.056], [-7.66, -0.107, 12.68], [-7.545, -5.482, 13.603], [-5.009, -3.663, 13.519], [-7.563, -2.702, 13.693], [-2.601, -1.76, 13.574], [-5.027, -6.478, 13.737], [-8.797, -6.425, 15.864], [-3.826, -2.698, 15.977], [-1.306, -3.639, 15.815], [-6.33, -1.656, 15.753], [-6.291, -7.482, 15.833], [-3.768, -5.497, 15.79], [-5.104, -3.717, 18.085], [-2.562, -7.48, 18.043], [-7.614, -5.486, 18.076], [-2.558, -1.726, 18.142], [-7.604, -2.711, 18.077], [-5.09, -6.483, 18.105], [-1.316, -3.729, 20.394], [-6.345, -7.482, 20.354], [-3.844, -5.522, 20.358], [-6.384, -1.73, 20.322], [-3.853, -2.71, 20.347], [-8.861, -6.498, 20.303]]}}], "run_times": ["structure search with the learned potential PET-MAD (232 atoms): 1,242 s on 16 vCPUs (Intel Xeon).", "r²SCAN relaxation in our DFT code (232 atoms): 585 s on 16 vCPUs (Intel Xeon).", "r²SCAN single point in our DFT code (232 atoms): 863 s on 16 vCPUs (AMD EPYC)."]}